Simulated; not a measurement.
{"formula": "NiRh2Pt9", "space_group": "P4/mmm", "property": "magnetocrystalline anisotropy and orbital moments", "method": {"name": "r²SCAN with spin–orbit coupling, in the projected form, by second variation, summed by tetrahedra, without the spins' canting", "program": "dft", "known_error": "On 20 ferromagnetic metals in our tests, given their measured structures and orders, it had the measured easy direction for 16 and the anisotropy constant within a factor of two for 10, but another order can reverse its sign. r²SCAN has no unique form for spins that can tilt. On 60 random magnets with small cells, in the DFT code but with smearing, older PAW data and coarser k-meshes, the spin–orbit part in its multicollinear form, which we trust less, differed from the projected form's by a median of 21%, and had the other sign for 6."}, "notes": ["With so heavy an element, second variation can be a third off a self-consistent result.", "The anisotropy is for 0 K, and includes the dipolar energy. We haven't tested the orbital moments against measurements.", "An element's sites are numbered as they come in the structure.", "The remaining notes are on the crystal's structure and ground state.", "The magnetic orders were compared without spin–orbit coupling, which is strong on Rh, and can change which is lowest.", "r²SCAN can give a metal moments that are too large, or that the real one lacks, and can choose the wrong order."], "values": {"anisotropy_constant_MJ_per_m3": -1.31, "anisotropy_energy_meV_per_magnetic_atom": -0.48, "easy_plane_at_right_angles_to": "c", "direction_is_clear_of_the_k_point_error": true, "field_that_turns_it_out_of_the_plane_T": 7.5, "spin_magnetisation_T": 0.44, "orbital_moments_μB": {"spins along c": {"Ni": 0.02, "Rh": 0.041, "Pt1": 0.105, "Pt2": 0.088, "Pt3": 0.079, "Pt4": 0.086}, "spins along a": {"Ni": -0.007, "Rh": 0.039, "Pt1": 0.084, "Pt2": 0.098, "Pt3": 0.089, "Pt4": 0.095}}}, "structure": {"cell": {"a": 3.889, "c": 11.72}, "sites": [["Ni", "1a", 0, 0, 0], ["Rh", "2g", 0, 0, 0.3308], ["Pt", "1c", 0.5, 0.5, 0], ["Pt", "2e", 0, 0.5, 0.5], ["Pt", "2h", 0.5, 0.5, 0.3312], ["Pt", "4i", 0, 0.5, 0.1626]], "relaxed_in": "r²SCAN", "starting_structure": "a calculated one from the Alexandria database"}, "ground_state": {"method": "r²SCAN", "program": "dft", "energy_above_hull_meV_per_atom": 11, "magnetic_order": "ferromagnetic"}, "notes_on_the_results": {"notes": ["Spin–orbit coupling is added to the collinear state by second variation. In r²SCAN the spin moments within atomic spheres are Ni 1.12, Rh 1.02, Pt1 0.39, Pt2 0.47, Pt3 0.42, Pt4 0.40 μB. The magnetic atoms are taken to be those of Ni and Rh.", "The spins lie in the plane at right angles to c. Along c they cost 0.48 meV per magnetic atom more, so K = −1.31 MJ/m³, to within about 0.21 from the k-points and how they are summed. Within the plane, a is easier than [110] by 0.11 meV per magnetic atom.", "In meV per magnetic atom, the energy along a less that along c is made of −0.398 from spin–orbit coupling in second variation with smearing, −0.085 from removing the smearing and +0.000 from the dipolar fields between the atoms (without a sample's shape). Half the change in each element's spin–orbit energy is Ni +0.140, Rh +0.034, Pt −0.905. That splits what two elements cause together equally between them, and would add up to the first part if second order were exact. Here the shares add up to −0.731, which is far from it, so they are at best a rough guide to which element causes the anisotropy.", "Orbital moments are means over a site's atoms, projected on orthogonalised (Löwdin) atomic orbitals, in second variation, and positive where parallel to the atom's spin.", "As a magnet it has no easy axis, and so no magnetic hardness.", "The dipolar part is summed over the spin density of the run without spin–orbit coupling. It leaves out each atom's field on itself, taking an atom to be all the points that lie nearest to it.", "In its projected form, r²SCAN sees the spin density only along the direction that is being tested, so a tilt of the spins away from that direction has no exchange field. Symmetry lets the spins cant when they lie along some of these directions. The projected form leaves out the energy of that canting, which can exceed the whole anisotropy, and reverse its sign.", "By the DFT code's own check, second variation's spin–orbit part may be off even in sign, through terms of higher order in the coupling or too coarse a k-mesh.", "By the DFT code's own check, the state without spin–orbit coupling may be unstable. No lower one was sought, and it could have another anisotropy.", "The finest k-mesh has 5,400 points. The directions' energies are summed on it by tetrahedra, which have no smearing but converge more slowly with the k-mesh. The density, the spin and orbital moments and the elements' shares have a Gaussian smearing of 0.1 eV. The PAW data and the cutoff, of 627 eV, are the defaults of the DFT code."]}, "run_times": {"this_property": ["r²SCAN single point (12 atoms, 200 k-points, spin-polarised): 91 s on 4 vCPUs (Intel Xeon).", "NumPy and SciPy, dipolar sum over the spin density: 16 s on 4 vCPUs (Intel Xeon).", "r²SCAN single point with force-theorem magnetic anisotropy, continued from the converged state, 2 runs (12 atoms, 200 k-points, spin-polarised): 11 min (1,600-point k-mesh for the non-self-consistent bands) and 22 min (5,400-point k-mesh for the non-self-consistent bands) on 4 vCPUs (Intel Xeon).", "Together these used 2.3 vCPU-hours."]}}